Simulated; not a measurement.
{"formula": "Pd6Sn2P", "space_group": "P-62m", "property": "Mössbauer parameters", "of": {"nucleus": "119Sn"}, "method": {"name": "r²SCAN", "program": "dft", "known_error": "In our tests its isomer shifts missed 27 measured ones by 0.12 mm/s on average, and its splittings were typically a quarter off, and too large for tin(II)."}, "notes": ["The parameters are for atoms at rest. Velocities are for the γ ray of 23.87 keV. The splitting has the sign of eQVzz, for the excited level's tabulated quadrupole moment Q of −132 mb (Stone, IAEA, INDC(NDS)-0833, 2021).", "The isomer shift is against CaSnO₃ or SnO₂, from the density at the nucleus by a straight line that is fitted to the measured shifts of 27 sites. How well it ranks similar crystals hasn't been tested.", "Spin–orbit coupling is left out, which can move the gradients at and beside Sn. In our tests it moved some heavy elements' by next to nothing, and Bi's in Bi₂Se₃ by over half."], "structure": {"cell": {"a": 6.979, "c": 3.43}, "sites": [["Pd", "3f", 0.2453, 0, 0], ["Pd", "3g", 0.6153, 0, 0.5], ["Sn", "2c", "1/3", "2/3", 0], ["P", "1b", 0, 0, 0.5]], "relaxed_in": "r²SCAN", "starting_structure": "a calculated one from the Alexandria database"}, "values": {"sites": {"Sn": {"isomer_shift_mm_per_s": 1.62, "quadrupole_splitting_mm_per_s": -0.87, "Vzz_1e21_V_per_m2": 10.4, "asymmetry": 0, "Vzz_axis": "along c"}}}, "ground_state": {"method": "r²SCAN", "program": "dft", "energy_above_hull_meV_per_atom": 4, "magnetic_order": "none"}, "notes_on_the_results": {"notes": ["By Löwdin's projections, Sn's valence shell holds 1.37 s and 2.75 p electrons, of which the p orbital along the axis of Vzz holds 0.83 electrons, and the two across it 0.96 each on average. These counts move charge from anions to cations, so they compare only between sites with like neighbours, and to about 0.03 electron. In our tests an imbalance of under 0.2 electron followed the gradient poorly. In a few test crystals an s electron was worth about +3.6 mm/s of shift, and a p electron −0.4."]}, "run_times": {"this_property": ["r²SCAN single point with electric field gradients (9 atoms, 3,456 k-points): 19 s on 16 vCPUs (AMD EPYC).", "r²SCAN single point with electric field gradients (9 atoms, 1,539 k-points): 40 s on 4 vCPUs (AMD EPYC).", "r²SCAN single point (9 atoms, 686 k-points): 32 s on 4 vCPUs (AMD EPYC).", "Together these used 9.9 vCPU-minutes."]}}